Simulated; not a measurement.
{"material": "amorphous Lu₀.₆Si₀.₄O₁.₇ on 4H-SiC", "family": "amorphous insulators on GaN and silicon carbide", "design": {"channel": "4H-SiC", "host": "Lu", "guest": "Si", "share": 0.4, "nitrogen": 0}, "what": "one periodic stack of amorphous Lu₀.₆Si₀.₄O₁.₇ and 4H-SiC(0001), with two interfaces", "formula": "Lu22C120H24O75Si135", "method": "Quenched from the melt with the learned potential PET-MAD, and partly relaxed in r²SCAN with the channel's inner planes held. The barriers use this stack's line-up, HSE06 edges for the channel, and dielectric-dependent PBE0 edges for the vibrating glass. The channel is two mirrored halves, whose backs are capped with hydrogen and face each other across a gap.", "check_against_measurements": {"summary": "Barriers for holes were compared with 18 photoemission values from three groups, mostly of simple oxides on GaN. A change of insulator within one group's values was 0.63 eV off, against 1.03 eV for predicting no change, but among the metal oxides alone it was hardly better than predicting no change. Barriers for electrons failed the same check (1.6 eV off, no better than no change), and oxynitrides, the interface's own dipole and the other properties are unchecked.", "properties": {"barrier for holes": {"bar": "missed, with an error in a change of 0.63 eV, where 0.5 was allowed and predicting no change gives 1.03", "least_change_taken_as_resolved": "0.65 eV"}}, "failed": {"barrier for electrons": "an error in a change of 1.63 eV, against a bar of 0.50 and 1.60 for predicting no change"}}, "known_limit": "Against 12 measured cases on GaN and SiC, ten of this method's conduction edges were within about 0.8 eV, as often high as low. MgO's was about 3 eV too low, and that of an oxide of Al and Ti 1.5 eV too high. So a change in the barrier for electrons between insulators was no better than predicting none.", "caveats": ["By our own rule, a cell is partly crystallised if its cations' strongest Bragg peak is over half a perfect crystal's. Glassy ones have 0.15 to 0.4 of it, and some lie between.", "The hybrid's gaps of these glasses can miss those of real films by about 2 eV either way. Silica's is 9.9 eV against a measured 8.9 (Afanas'ev and Stesmans, 2000), and MgO's barriers on GaN are 2.3 eV for holes and 0.1 for electrons, against a measured 1.2 and 2.8 (Supardan and colleagues, 2019)."], "quench_ps": 13.8, "partly_crystallised": false, "strongest_bragg_peak_of_the_cations": 0.217, "barriers_ev": {"electrons": 1.39, "holes": 2.27}, "r2scan_gap_at_one_k_point_ev": 2.927, "largest_force_left_ev_angstrom": 0.07, "structure_from_learned_potential": {"lattice_angstrom": [[9.228, 5.328, 0.0], [-9.228, 5.328, 0.0], [0.0, 0.0, 44.96]], "sites_fractional": [["Si", 0.0017, 0.5092, 0.6075], ["Si", 0.1693, 0.8403, 0.6103], ["Si", 0.0008, 0.0062, 0.6113], ["Si", 0.1665, 0.339, 0.6087], ["Si", 0.3366, 0.6726, 0.6108], ["Si", 0.3331, 0.1717, 0.6109], ["Si", 0.5001, 0.5026, 0.6118], ["Si", 0.6637, 0.8355, 0.6102], ["Si", 0.4986, 0.0034, 0.6098], ["Si", 0.6727, 0.335, 0.6101], ["Si", 0.8268, 0.6702, 0.6092], ["Si", 0.8361, 0.1737, 0.6074], ["C", 0.1712, 0.6739, 0.5956], ["C", 0.3332, 0.0059, 0.5959], ["C", 0.1668, 0.1707, 0.596], ["C", 0.3357, 0.5048, 0.5965], ["C", 0.4999, 0.8371, 0.5958], ["C", 0.5042, 0.337, 0.5977], ["C", 0.6617, 0.669, 0.5956], ["C", 0.8331, 0.003, 0.5964], ["C", 0.6672, 0.1694, 0.5954], ["C", 0.8317, 0.5036, 0.5954], ["C", 0.9995, 0.8376, 0.5968], ["C", 0.0012, 0.3402, 0.5945], ["Si", 0.1681, 0.6683, 0.5535], ["Si", 0.3329, 0.0009, 0.5538], ["Si", 0.1666, 0.1668, 0.5538], ["Si", 0.3343, 0.5013, 0.554], ["Si", 0.4997, 0.8335, 0.5538], ["Si", 0.501, 0.3341, 0.5543], ["Si", 0.6651, 0.6668, 0.5537], ["Si", 0.8332, 1.0, 0.5538], ["Si", 0.6663, 0.1671, 0.5533], ["Si", 0.8323, 0.5002, 0.5533], ["Si", 0.0002, 0.8344, 0.5541], ["Si", 0.0004, 0.3345, 0.5529], ["C", 0.1667, 0.5, 0.5396], ["C", 0.3333, 0.8333, 0.5396], ["C", 0.1667, 1.0, 0.5396], ["C", 0.3333, 0.3333, 0.5396], ["C", 0.5, 0.6667, 0.5396], ["C", 0.5, 0.1667, 0.5396], ["C", 0.6667, 0.5, 0.5396], ["C", 0.8333, 0.8333, 0.5396], ["C", 0.6667, 1.0, 0.5396], ["C", 0.8333, 0.3333, 0.5396], ["C", 0.0, 0.6667, 0.5396], ["C", 0.0, 0.1667, 0.5396], ["Si", 0.1667, 0.5, 0.4975], ["Si", 0.3333, 0.8333, 0.4975], ["Si", 0.1667, 1.0, 0.4975], ["Si", 0.3333, 0.3333, 0.4975], ["Si", 0.5, 0.6667, 0.4975], ["Si", 0.5, 0.1667, 0.4975], ["Si", 0.6667, 0.5, 0.4975], ["Si", 0.8333, 0.8333, 0.4975], ["Si", 0.6667, 1.0, 0.4975], ["Si", 0.8333, 0.3333, 0.4975], ["Si", 0.0, 0.6667, 0.4975], ["Si", 0.0, 0.1667, 0.4975], ["C", 0.1667, 0.6667, 0.4835], ["C", 0.3333, 0.0, 0.4835], ["C", 0.1667, 0.1667, 0.4835], ["C", 0.3333, 0.5, 0.4835], ["C", 0.5, 0.8333, 0.4835], ["C", 0.5, 0.3333, 0.4835], ["C", 0.6667, 0.6667, 0.4835], ["C", 0.8333, 0.0, 0.4835], ["C", 0.6667, 0.1667, 0.4835], ["C", 0.8333, 0.5, 0.4835], ["C", 0.0, 0.8333, 0.4835], ["C", 0.0, 0.3333, 0.4835], ["Si", 0.1667, 0.6667, 0.4415], ["Si", 0.3333, 0.0, 0.4415], ["Si", 0.1667, 0.1667, 0.4415], ["Si", 0.3333, 0.5, 0.4415], ["Si", 0.5, 0.8333, 0.4415], ["Si", 0.5, 0.3333, 0.4415], ["Si", 0.6667, 0.6667, 0.4415], ["Si", 0.8333, 0.0, 0.4415], ["Si", 0.6667, 0.1667, 0.4415], ["Si", 0.8333, 0.5, 0.4415], ["Si", 0.0, 0.8333, 0.4415], ["Si", 0.0, 0.3333, 0.4415], ["C", 1.0, 0.5, 0.4276], ["C", 0.1667, 0.8333, 0.4276], ["C", 0.0, 0.0, 0.4276], ["C", 0.1667, 0.3333, 0.4276], ["C", 0.3333, 0.6667, 0.4276], ["C", 0.3333, 0.1667, 0.4276], ["C", 0.5, 0.5, 0.4276], ["C", 0.6667, 0.8333, 0.4276], ["C", 0.5, 1.0, 0.4276], ["C", 0.6667, 0.3333, 0.4276], ["C", 0.8333, 0.6667, 0.4276], ["C", 0.8333, 0.1667, 0.4276], ["Si", 1.0, 0.5, 0.3855], ["Si", 0.1667, 0.8333, 0.3855], ["Si", 0.0, 0.0, 0.3855], ["Si", 0.1667, 0.3333, 0.3855], ["Si", 0.3333, 0.6667, 0.3855], ["Si", 0.3333, 0.1667, 0.3855], ["Si", 0.5, 0.5, 0.3855], ["Si", 0.6667, 0.8333, 0.3855], ["Si", 0.5, 1.0, 0.3855], ["Si", 0.6667, 0.3333, 0.3855], ["Si", 0.8333, 0.6667, 0.3855], ["Si", 0.8333, 0.1667, 0.3855], ["C", 0.1667, 0.6667, 0.3715], ["C", 0.3333, 0.0, 0.3715], ["C", 0.1667, 0.1667, 0.3715], ["C", 0.3333, 0.5, 0.3715], ["C", 0.5, 0.8333, 0.3715], ["C", 0.5, 0.3333, 0.3715], ["C", 0.6667, 0.6667, 0.3715], ["C", 0.8333, 0.0, 0.3715], ["C", 0.6667, 0.1667, 0.3715], ["C", 0.8333, 0.5, 0.3715], ["C", 0.0, 0.8333, 0.3715], ["C", 0.0, 0.3333, 0.3715], ["H", 0.1667, 0.6667, 0.3477], ["H", 0.3333, 0.0, 0.3477], ["H", 0.1667, 0.1667, 0.3477], ["H", 0.3333, 0.5, 0.3477], ["H", 0.5, 0.8333, 0.3477], ["H", 0.5, 0.3333, 0.3477], ["H", 0.6667, 0.6667, 0.3477], ["H", 0.8333, 0.0, 0.3477], ["H", 0.6667, 0.1667, 0.3477], ["H", 0.8333, 0.5, 0.3477], ["H", 0.0, 0.8333, 0.3477], ["H", 0.0, 0.3333, 0.3477], ["Si", 0.9982, 0.4964, 0.0019], ["Si", 0.1637, 0.8326, 0.0031], ["Si", 0.9996, 0.9994, 0.9992], ["Si", 0.169, 0.3323, 0.9998], ["Si", 0.3308, 0.6704, 0.9989], ["Si", 0.3325, 0.1672, 0.0017], ["Si", 0.5002, 0.5001, 0.0007], ["Si", 0.6643, 0.8326, 0.9993], ["Si", 0.4943, 0.9955, 0.9985], ["Si", 0.6662, 0.3342, 0.0012], ["Si", 0.8359, 0.6632, 0.9999], ["Si", 0.8335, 0.1636, 0.9961], ["C", 0.1646, 0.665, 0.0146], ["C", 0.3328, 0.0002, 0.0144], ["C", 0.1655, 0.1661, 0.0145], ["C", 0.3331, 0.5032, 0.0131], ["C", 0.4974, 0.8328, 0.0137], ["C", 0.4998, 0.3335, 0.0149], ["C", 0.6687, 0.6659, 0.0127], ["C", 0.8325, 0.9999, 0.0128], ["C", 0.6649, 0.1633, 0.0113], ["C", 0.8331, 0.4985, 0.0156], ["C", 0.997, 0.8318, 0.0142], ["C", 1.0, 0.3292, 0.0127], ["Si", 0.1666, 0.6661, 0.0565], ["Si", 0.3339, 0.0004, 0.0564], ["Si", 0.166, 0.1666, 0.0562], ["Si", 0.3332, 0.501, 0.0557], ["Si", 0.4995, 0.8334, 0.0557], ["Si", 0.5001, 0.3335, 0.0566], ["Si", 0.6673, 0.6666, 0.0556], ["Si", 0.8332, 0.0006, 0.0552], ["Si", 0.6664, 0.1653, 0.055], ["Si", 0.8332, 0.5001, 0.0568], ["Si", 0.9989, 0.8329, 0.0563], ["Si", 0.9997, 0.3317, 0.0556], ["C", 0.1667, 0.5, 0.0699], ["C", 0.3333, 0.8333, 0.0699], ["C", 0.1667, 1.0, 0.0699], ["C", 0.3333, 0.3333, 0.0699], ["C", 0.5, 0.6667, 0.0699], ["C", 0.5, 0.1667, 0.0699], ["C", 0.6667, 0.5, 0.0699], ["C", 0.8333, 0.8333, 0.0699], ["C", 0.6667, 1.0, 0.0699], ["C", 0.8333, 0.3333, 0.0699], ["C", 0.0, 0.6667, 0.0699], ["C", 0.0, 0.1667, 0.0699], ["Si", 0.1667, 0.5, 0.112], ["Si", 0.3333, 0.8333, 0.112], ["Si", 0.1667, 1.0, 0.112], ["Si", 0.3333, 0.3333, 0.112], ["Si", 0.5, 0.6667, 0.112], ["Si", 0.5, 0.1667, 0.112], ["Si", 0.6667, 0.5, 0.112], ["Si", 0.8333, 0.8333, 0.112], ["Si", 0.6667, 1.0, 0.112], ["Si", 0.8333, 0.3333, 0.112], ["Si", 0.0, 0.6667, 0.112], ["Si", 0.0, 0.1667, 0.112], ["C", 0.1667, 0.6667, 0.126], ["C", 0.3333, 0.0, 0.126], ["C", 0.1667, 0.1667, 0.126], ["C", 0.3333, 0.5, 0.126], ["C", 0.5, 0.8333, 0.126], ["C", 0.5, 0.3333, 0.126], ["C", 0.6667, 0.6667, 0.126], ["C", 0.8333, 0.0, 0.126], ["C", 0.6667, 0.1667, 0.126], ["C", 0.8333, 0.5, 0.126], ["C", 0.0, 0.8333, 0.126], ["C", 0.0, 0.3333, 0.126], ["Si", 0.1667, 0.6667, 0.168], ["Si", 0.3333, 0.0, 0.168], ["Si", 0.1667, 0.1667, 0.168], ["Si", 0.3333, 0.5, 0.168], ["Si", 0.5, 0.8333, 0.168], ["Si", 0.5, 0.3333, 0.168], ["Si", 0.6667, 0.6667, 0.168], ["Si", 0.8333, 0.0, 0.168], ["Si", 0.6667, 0.1667, 0.168], ["Si", 0.8333, 0.5, 0.168], ["Si", 0.0, 0.8333, 0.168], ["Si", 0.0, 0.3333, 0.168], ["C", 1.0, 0.5, 0.1819], ["C", 0.1667, 0.8333, 0.1819], ["C", 0.0, 0.0, 0.1819], ["C", 0.1667, 0.3333, 0.1819], ["C", 0.3333, 0.6667, 0.1819], ["C", 0.3333, 0.1667, 0.1819], ["C", 0.5, 0.5, 0.1819], ["C", 0.6667, 0.8333, 0.1819], ["C", 0.5, 1.0, 0.1819], ["C", 0.6667, 0.3333, 0.1819], ["C", 0.8333, 0.6667, 0.1819], ["C", 0.8333, 0.1667, 0.1819], ["Si", 1.0, 0.5, 0.224], ["Si", 0.1667, 0.8333, 0.224], ["Si", 0.0, 0.0, 0.224], ["Si", 0.1667, 0.3333, 0.224], ["Si", 0.3333, 0.6667, 0.224], ["Si", 0.3333, 0.1667, 0.224], ["Si", 0.5, 0.5, 0.224], ["Si", 0.6667, 0.8333, 0.224], ["Si", 0.5, 1.0, 0.224], ["Si", 0.6667, 0.3333, 0.224], ["Si", 0.8333, 0.6667, 0.224], ["Si", 0.8333, 0.1667, 0.224], ["C", 0.1667, 0.6667, 0.238], ["C", 0.3333, 0.0, 0.238], ["C", 0.1667, 0.1667, 0.238], ["C", 0.3333, 0.5, 0.238], ["C", 0.5, 0.8333, 0.238], ["C", 0.5, 0.3333, 0.238], ["C", 0.6667, 0.6667, 0.238], ["C", 0.8333, 0.0, 0.238], ["C", 0.6667, 0.1667, 0.238], ["C", 0.8333, 0.5, 0.238], ["C", 0.0, 0.8333, 0.238], ["C", 0.0, 0.3333, 0.238], ["H", 0.1667, 0.6667, 0.2618], ["H", 0.3333, 0.0, 0.2618], ["H", 0.1667, 0.1667, 0.2618], ["H", 0.3333, 0.5, 0.2618], ["H", 0.5, 0.8333, 0.2618], ["H", 0.5, 0.3333, 0.2618], ["H", 0.6667, 0.6667, 0.2618], ["H", 0.8333, 0.0, 0.2618], ["H", 0.6667, 0.1667, 0.2618], ["H", 0.8333, 0.5, 0.2618], ["H", 0.0, 0.8333, 0.2618], ["H", 0.0, 0.3333, 0.2618], ["O", 0.1951, 0.3328, 0.9628], ["O", 0.2734, 0.5233, 0.852], ["Si", 0.6186, 0.0473, 0.8719], ["Lu", 0.3546, 0.8645, 0.678], ["O", 0.5317, 0.9259, 0.7593], ["O", 0.3342, 0.7855, 0.8351], ["Si", 0.7143, 0.5058, 0.7244], ["Si", 0.4832, 0.2074, 0.7897], ["Lu", 0.0118, 0.3272, 0.7341], ["Lu", 0.8181, 0.0026, 0.6757], ["Lu", 0.0505, 0.8857, 0.9307], ["O", 0.0265, 0.5206, 0.8193], ["Si", 0.9453, 0.7511, 0.8403], ["O", 0.8696, 0.6656, 0.8097], ["O", 0.7564, 0.8621, 0.7823], ["O", 0.6491, 0.8272, 0.964], ["O", 0.6842, 0.3606, 0.965], ["O", 0.1261, 0.2826, 0.891], ["O", 0.1716, 0.8351, 0.9663], ["O", 0.3211, 0.2501, 0.8597], ["O", 0.8407, 0.815, 0.9144], ["Lu", 0.566, 0.3944, 0.8528], ["O", 0.6495, 0.9781, 0.8419], ["O", 0.1293, 0.9482, 0.7383], ["Lu", 0.1547, 0.5079, 0.6738], ["Lu", 0.0703, 0.7012, 0.7401], ["Lu", 0.6405, 0.6357, 0.7911], ["O", 0.1706, 0.0519, 0.8997], ["O", 0.0009, 0.4058, 0.8719], ["O", 0.1504, 0.6893, 0.698], ["O", 0.4337, 0.7429, 0.7132], ["O", 0.3322, 0.1851, 0.6472], ["O", 0.8398, 0.1655, 0.9595], ["Lu", 0.2424, 0.6067, 0.8026], ["Si", 0.2437, 0.2194, 0.8918], ["Lu", 0.1645, 0.2067, 0.6784], ["O", 0.4991, 0.4975, 0.6488], ["O", 0.4932, 0.003, 0.6454], ["O", 0.3193, 0.1971, 0.7061], ["Si", 0.4239, 0.7586, 0.7499], ["O", 0.7149, 0.528, 0.7596], ["Lu", 0.1831, 0.1058, 0.8224], ["O", 0.6018, 0.7272, 0.8929], ["O", 0.6589, 0.8321, 0.6469], ["O", 0.3947, 0.173, 0.7582], ["O", 0.6277, 0.1971, 0.7815], ["O", 0.8421, 0.1895, 0.6443], ["O", 0.8104, 0.6658, 0.6449], ["Si", 0.344, 0.3329, 0.9514], ["O", 0.8337, 0.7862, 0.8579], ["O", 0.5521, 0.3698, 0.8034], ["O", 0.6827, 0.5338, 0.8877], ["Lu", 0.4877, 0.7288, 0.8547], ["O", 0.3403, 0.6773, 0.6482], ["O", 0.7586, 0.1161, 0.8953], ["O", 0.5022, 0.8982, 0.8903], ["O", 0.1596, 0.3473, 0.6447], ["O", 0.3668, 0.0952, 0.8129], ["Si", 0.2954, 0.0737, 0.7303], ["O", 0.0414, 0.1116, 0.7878], ["Lu", 0.6973, 0.021, 0.7944], ["O", 0.9784, 0.4863, 0.9654], ["O", 0.1974, 0.3968, 0.7053], ["O", 0.9878, 0.1183, 0.7076], ["Si", 0.9411, 0.4934, 0.8508], ["Si", 0.1337, 0.3777, 0.8611], ["Lu", 0.8151, 0.4285, 0.7922], ["O", 0.5867, 0.5189, 0.7065], ["O", 0.6913, 0.1143, 0.6894], ["O", 0.9866, 0.6539, 0.8636], ["Si", 0.7395, 0.7019, 0.8879], ["Si", 0.835, 0.4878, 0.9504], ["O", 0.9987, 0.5221, 0.6436], ["O", 0.4597, 0.9707, 0.9616], ["O", 0.8731, 0.2349, 0.8043], ["O", 0.0098, 0.9948, 0.9636], ["Lu", 0.5608, 0.6789, 0.6845], ["O", 0.2596, 0.7211, 0.7608], ["O", 0.3367, 0.1871, 0.9652], ["O", 0.1725, 0.8405, 0.6471], ["O", 0.851, 0.4445, 0.9176], ["O", 0.5229, 0.1252, 0.8667], ["O", 0.3591, 0.328, 0.9162], ["O", 0.9567, 0.4821, 0.7543], ["O", 0.8549, 0.645, 0.9626], ["Lu", 0.8957, 0.9659, 0.7447], ["O", 0.4496, 0.6546, 0.7735], ["O", 0.747, 0.8411, 0.708], ["O", 0.2485, 0.8369, 0.9152], ["O", 0.5561, 0.5904, 0.8344], ["Lu", 0.6193, 0.1244, 0.7337], ["O", 0.7722, 0.3981, 0.8428], ["Si", 0.7851, 0.262, 0.67], ["Lu", 0.921, 0.2935, 0.9195], ["Lu", 0.3097, 0.9172, 0.8665], ["O", 0.9993, 0.0216, 0.6479], ["O", 0.8725, 0.6317, 0.7122], ["Lu", 0.6881, 0.9065, 0.9222], ["O", 0.0934, 0.2612, 0.8338], ["O", 0.8178, 0.1243, 0.7492], ["O", 0.1032, 0.9001, 0.8394], ["O", 0.4822, 0.4786, 0.9644], ["O", 0.6634, 0.3379, 0.714], ["O", 0.9217, 0.369, 0.6906], ["O", 0.6899, 0.3233, 0.6496], ["Lu", 0.5098, 0.3291, 0.6773], ["Lu", 0.9763, 0.6784, 0.6699], ["O", 0.3883, 0.0037, 0.7157], ["Si", 0.308, 0.8326, 0.9478], ["Si", 0.0287, 0.2512, 0.7992], ["O", 0.3154, 0.6929, 0.9622], ["O", 0.1365, 0.3878, 0.7791]]}, "structure_after_r2scan": {"lattice_angstrom": [[9.228, 5.328, 0.0], [-9.228, 5.328, 0.0], [0.0, 0.0, 44.96]], "sites_fractional": [["Si", 0.001, 0.506, 0.6077], ["Si", 0.1691, 0.8374, 0.6103], ["Si", 0.0008, 0.0034, 0.6109], ["Si", 0.166, 0.3359, 0.6086], ["Si", 0.3356, 0.6693, 0.6106], ["Si", 0.3323, 0.1685, 0.6106], ["Si", 0.5, 0.499, 0.6117], ["Si", 0.6629, 0.8323, 0.61], ["Si", 0.4976, 0.0007, 0.6097], ["Si", 0.6728, 0.3317, 0.61], ["Si", 0.8266, 0.6675, 0.6093], ["Si", 0.8355, 0.1701, 0.6071], ["C", 0.1701, 0.6709, 0.5956], ["C", 0.3325, 0.0031, 0.5958], ["C", 0.1666, 0.1685, 0.5958], ["C", 0.3354, 0.5019, 0.5964], ["C", 0.4993, 0.8347, 0.5958], ["C", 0.504, 0.3338, 0.5976], ["C", 0.6618, 0.6664, 0.5956], ["C", 0.8327, 0.0002, 0.5962], ["C", 0.6668, 0.1663, 0.5953], ["C", 0.8316, 0.5012, 0.5955], ["C", 0.9994, 0.8348, 0.5968], ["C", 0.0006, 0.3375, 0.5945], ["Si", 0.1679, 0.6678, 0.5537], ["Si", 0.3327, 0.0004, 0.5539], ["Si", 0.1666, 0.1664, 0.5538], ["Si", 0.3343, 0.5009, 0.554], ["Si", 0.4995, 0.8331, 0.5538], ["Si", 0.5012, 0.3335, 0.5543], ["Si", 0.6651, 0.6663, 0.5538], ["Si", 0.8331, 0.9994, 0.5538], ["Si", 0.6662, 0.1666, 0.5533], ["Si", 0.8323, 0.4998, 0.5535], ["Si", 0.0002, 0.834, 0.5542], ["Si", 0.0004, 0.3343, 0.553], ["C", 0.1667, 0.5, 0.5396], ["C", 0.3333, 0.8333, 0.5396], ["C", 0.1667, 1.0, 0.5396], ["C", 0.3333, 0.3333, 0.5396], ["C", 0.5, 0.6667, 0.5396], ["C", 0.5, 0.1667, 0.5396], ["C", 0.6667, 0.5, 0.5396], ["C", 0.8333, 0.8333, 0.5396], ["C", 0.6667, 1.0, 0.5396], ["C", 0.8333, 0.3333, 0.5396], ["C", 0.0, 0.6667, 0.5396], ["C", 0.0, 0.1667, 0.5396], ["Si", 0.1667, 0.5, 0.4975], ["Si", 0.3333, 0.8333, 0.4975], ["Si", 0.1667, 1.0, 0.4975], ["Si", 0.3333, 0.3333, 0.4975], ["Si", 0.5, 0.6667, 0.4975], ["Si", 0.5, 0.1667, 0.4975], ["Si", 0.6667, 0.5, 0.4975], ["Si", 0.8333, 0.8333, 0.4975], ["Si", 0.6667, 1.0, 0.4975], ["Si", 0.8333, 0.3333, 0.4975], ["Si", 0.0, 0.6667, 0.4975], ["Si", 0.0, 0.1667, 0.4975], ["C", 0.1667, 0.6667, 0.4835], ["C", 0.3333, 0.0, 0.4835], ["C", 0.1667, 0.1667, 0.4835], ["C", 0.3333, 0.5, 0.4835], ["C", 0.5, 0.8333, 0.4835], ["C", 0.5, 0.3333, 0.4835], ["C", 0.6667, 0.6667, 0.4835], ["C", 0.8333, 0.0, 0.4835], ["C", 0.6667, 0.1667, 0.4835], ["C", 0.8333, 0.5, 0.4835], ["C", 0.0, 0.8333, 0.4835], ["C", 0.0, 0.3333, 0.4835], ["Si", 0.1667, 0.6667, 0.4415], ["Si", 0.3333, 0.0, 0.4415], ["Si", 0.1667, 0.1667, 0.4415], ["Si", 0.3333, 0.5, 0.4415], ["Si", 0.5, 0.8333, 0.4415], ["Si", 0.5, 0.3333, 0.4415], ["Si", 0.6667, 0.6667, 0.4415], ["Si", 0.8333, 0.0, 0.4415], ["Si", 0.6667, 0.1667, 0.4415], ["Si", 0.8333, 0.5, 0.4415], ["Si", 0.0, 0.8333, 0.4415], ["Si", 0.0, 0.3333, 0.4415], ["C", 1.0, 0.5, 0.4276], ["C", 0.1667, 0.8333, 0.4276], ["C", 0.0, 0.0, 0.4276], ["C", 0.1667, 0.3333, 0.4276], ["C", 0.3333, 0.6667, 0.4276], ["C", 0.3333, 0.1667, 0.4276], ["C", 0.5, 0.5, 0.4276], ["C", 0.6667, 0.8333, 0.4276], ["C", 0.5, 1.0, 0.4276], ["C", 0.6667, 0.3333, 0.4276], ["C", 0.8333, 0.6667, 0.4276], ["C", 0.8333, 0.1667, 0.4276], ["Si", 1.0, 0.5, 0.3855], ["Si", 0.1667, 0.8333, 0.3855], ["Si", 0.0, 0.0, 0.3855], ["Si", 0.1667, 0.3333, 0.3855], ["Si", 0.3333, 0.6667, 0.3855], ["Si", 0.3333, 0.1667, 0.3855], ["Si", 0.5, 0.5, 0.3855], ["Si", 0.6667, 0.8333, 0.3855], ["Si", 0.5, 1.0, 0.3855], ["Si", 0.6667, 0.3333, 0.3855], ["Si", 0.8333, 0.6667, 0.3855], ["Si", 0.8333, 0.1667, 0.3855], ["C", 0.1667, 0.6667, 0.3715], ["C", 0.3333, 0.0, 0.3715], ["C", 0.1667, 0.1667, 0.3715], ["C", 0.3333, 0.5, 0.3715], ["C", 0.5, 0.8333, 0.3715], ["C", 0.5, 0.3333, 0.3715], ["C", 0.6667, 0.6667, 0.3715], ["C", 0.8333, 0.0, 0.3715], ["C", 0.6667, 0.1667, 0.3715], ["C", 0.8333, 0.5, 0.3715], ["C", 0.0, 0.8333, 0.3715], ["C", 0.0, 0.3333, 0.3715], ["H", 0.1667, 0.6667, 0.3477], ["H", 0.3333, 0.0, 0.3477], ["H", 0.1667, 0.1667, 0.3477], ["H", 0.3333, 0.5, 0.3477], ["H", 0.5, 0.8333, 0.3477], ["H", 0.5, 0.3333, 0.3477], ["H", 0.6667, 0.6667, 0.3477], ["H", 0.8333, 0.0, 0.3477], ["H", 0.6667, 0.1667, 0.3477], ["H", 0.8333, 0.5, 0.3477], ["H", 0.0, 0.8333, 0.3477], ["H", 0.0, 0.3333, 0.3477], ["Si", 0.9994, 0.4957, 0.0019], ["Si", 0.165, 0.8315, 0.0028], ["Si", 0.9997, 0.9973, 0.9987], ["Si", 0.1695, 0.3311, 0.9994], ["Si", 0.3318, 0.6695, 0.9988], ["Si", 0.3329, 0.1658, 0.0015], ["Si", 0.5004, 0.4986, 0.0003], ["Si", 0.6649, 0.8317, 0.9988], ["Si", 0.4953, 0.9949, 0.9986], ["Si", 0.6667, 0.333, 0.001], ["Si", 0.8364, 0.6615, 0.9995], ["Si", 0.8344, 0.1629, 0.9962], ["C", 0.1654, 0.6642, 0.0146], ["C", 0.3333, 0.9995, 0.0144], ["C", 0.1654, 0.1645, 0.0142], ["C", 0.3335, 0.5022, 0.0129], ["C", 0.4986, 0.832, 0.0136], ["C", 0.5006, 0.3325, 0.0148], ["C", 0.669, 0.6648, 0.0123], ["C", 0.8331, 0.9986, 0.0126], ["C", 0.6655, 0.1628, 0.0114], ["C", 0.8337, 0.4973, 0.0155], ["C", 0.9979, 0.8304, 0.0139], ["C", 0.0012, 0.3289, 0.0127], ["Si", 0.1666, 0.6659, 0.0564], ["Si", 0.3339, 0.0004, 0.0563], ["Si", 0.1658, 0.1662, 0.0559], ["Si", 0.3332, 0.5009, 0.0555], ["Si", 0.4996, 0.8332, 0.0556], ["Si", 0.5003, 0.3333, 0.0563], ["Si", 0.6674, 0.6663, 0.0553], ["Si", 0.8334, 0.0003, 0.055], ["Si", 0.6663, 0.1651, 0.055], ["Si", 0.8333, 0.4999, 0.0566], ["Si", 0.9989, 0.8326, 0.056], ["Si", 0.0001, 0.3315, 0.0554], ["C", 0.1667, 0.5, 0.0699], ["C", 0.3333, 0.8333, 0.0699], ["C", 0.1667, 1.0, 0.0699], ["C", 0.3333, 0.3333, 0.0699], ["C", 0.5, 0.6667, 0.0699], ["C", 0.5, 0.1667, 0.0699], ["C", 0.6667, 0.5, 0.0699], ["C", 0.8333, 0.8333, 0.0699], ["C", 0.6667, 1.0, 0.0699], ["C", 0.8333, 0.3333, 0.0699], ["C", 0.0, 0.6667, 0.0699], ["C", 0.0, 0.1667, 0.0699], ["Si", 0.1667, 0.5, 0.112], ["Si", 0.3333, 0.8333, 0.112], ["Si", 0.1667, 1.0, 0.112], ["Si", 0.3333, 0.3333, 0.112], ["Si", 0.5, 0.6667, 0.112], ["Si", 0.5, 0.1667, 0.112], ["Si", 0.6667, 0.5, 0.112], ["Si", 0.8333, 0.8333, 0.112], ["Si", 0.6667, 1.0, 0.112], ["Si", 0.8333, 0.3333, 0.112], ["Si", 0.0, 0.6667, 0.112], ["Si", 0.0, 0.1667, 0.112], ["C", 0.1667, 0.6667, 0.126], ["C", 0.3333, 0.0, 0.126], ["C", 0.1667, 0.1667, 0.126], ["C", 0.3333, 0.5, 0.126], ["C", 0.5, 0.8333, 0.126], ["C", 0.5, 0.3333, 0.126], ["C", 0.6667, 0.6667, 0.126], ["C", 0.8333, 0.0, 0.126], ["C", 0.6667, 0.1667, 0.126], ["C", 0.8333, 0.5, 0.126], ["C", 0.0, 0.8333, 0.126], ["C", 0.0, 0.3333, 0.126], ["Si", 0.1667, 0.6667, 0.168], ["Si", 0.3333, 0.0, 0.168], ["Si", 0.1667, 0.1667, 0.168], ["Si", 0.3333, 0.5, 0.168], ["Si", 0.5, 0.8333, 0.168], ["Si", 0.5, 0.3333, 0.168], ["Si", 0.6667, 0.6667, 0.168], ["Si", 0.8333, 0.0, 0.168], ["Si", 0.6667, 0.1667, 0.168], ["Si", 0.8333, 0.5, 0.168], ["Si", 0.0, 0.8333, 0.168], ["Si", 0.0, 0.3333, 0.168], ["C", 1.0, 0.5, 0.1819], ["C", 0.1667, 0.8333, 0.1819], ["C", 0.0, 0.0, 0.1819], ["C", 0.1667, 0.3333, 0.1819], ["C", 0.3333, 0.6667, 0.1819], ["C", 0.3333, 0.1667, 0.1819], ["C", 0.5, 0.5, 0.1819], ["C", 0.6667, 0.8333, 0.1819], ["C", 0.5, 1.0, 0.1819], ["C", 0.6667, 0.3333, 0.1819], ["C", 0.8333, 0.6667, 0.1819], ["C", 0.8333, 0.1667, 0.1819], ["Si", 1.0, 0.5, 0.224], ["Si", 0.1667, 0.8333, 0.224], ["Si", 0.0, 0.0, 0.224], ["Si", 0.1667, 0.3333, 0.224], ["Si", 0.3333, 0.6667, 0.224], ["Si", 0.3333, 0.1667, 0.224], ["Si", 0.5, 0.5, 0.224], ["Si", 0.6667, 0.8333, 0.224], ["Si", 0.5, 1.0, 0.224], ["Si", 0.6667, 0.3333, 0.224], ["Si", 0.8333, 0.6667, 0.224], ["Si", 0.8333, 0.1667, 0.224], ["C", 0.1667, 0.6667, 0.238], ["C", 0.3333, 0.0, 0.238], ["C", 0.1667, 0.1667, 0.238], ["C", 0.3333, 0.5, 0.238], ["C", 0.5, 0.8333, 0.238], ["C", 0.5, 0.3333, 0.238], ["C", 0.6667, 0.6667, 0.238], ["C", 0.8333, 0.0, 0.238], ["C", 0.6667, 0.1667, 0.238], ["C", 0.8333, 0.5, 0.238], ["C", 0.0, 0.8333, 0.238], ["C", 0.0, 0.3333, 0.238], ["H", 0.1667, 0.6667, 0.2618], ["H", 0.3333, 0.0, 0.2618], ["H", 0.1667, 0.1667, 0.2618], ["H", 0.3333, 0.5, 0.2618], ["H", 0.5, 0.8333, 0.2618], ["H", 0.5, 0.3333, 0.2618], ["H", 0.6667, 0.6667, 0.2618], ["H", 0.8333, 0.0, 0.2618], ["H", 0.6667, 0.1667, 0.2618], ["H", 0.8333, 0.5, 0.2618], ["H", 0.0, 0.8333, 0.2618], ["H", 0.0, 0.3333, 0.2618], ["O", 0.1955, 0.3309, 0.9622], ["O", 0.2769, 0.5106, 0.8505], ["Si", 0.6337, 0.0423, 0.8709], ["Lu", 0.3552, 0.8558, 0.6774], ["O", 0.5327, 0.9074, 0.7588], ["O", 0.344, 0.7751, 0.8328], ["Si", 0.7119, 0.4871, 0.7243], ["Si", 0.4771, 0.1816, 0.791], ["Lu", 0.0134, 0.3108, 0.7337], ["Lu", 0.8196, 0.9946, 0.6751], ["Lu", 0.0521, 0.8776, 0.9309], ["O", 0.0319, 0.5097, 0.8179], ["Si", 0.945, 0.7416, 0.8388], ["O", 0.8714, 0.6543, 0.8083], ["O", 0.7552, 0.8422, 0.7807], ["O", 0.6506, 0.8258, 0.9635], ["O", 0.6858, 0.3579, 0.9648], ["O", 0.1293, 0.2778, 0.8904], ["O", 0.1748, 0.8328, 0.966], ["O", 0.3211, 0.2326, 0.8599], ["O", 0.8426, 0.8028, 0.9134], ["Lu", 0.5702, 0.3728, 0.8535], ["O", 0.6612, 0.9691, 0.8411], ["O", 0.1223, 0.9294, 0.737], ["Lu", 0.1543, 0.4994, 0.6739], ["Lu", 0.07, 0.6855, 0.74], ["Lu", 0.6394, 0.6165, 0.7905], ["O", 0.1617, 0.0454, 0.9006], ["O", 0.0061, 0.4018, 0.8711], ["O", 0.1507, 0.6809, 0.6978], ["O", 0.4352, 0.73, 0.712], ["O", 0.3308, 0.1796, 0.647], ["O", 0.8426, 0.1657, 0.9598], ["Lu", 0.2477, 0.5905, 0.8014], ["Si", 0.2428, 0.2109, 0.8919], ["Lu", 0.1666, 0.1981, 0.6781], ["O", 0.4998, 0.4896, 0.6486], ["O", 0.4908, 0.0011, 0.6453], ["O", 0.3185, 0.1826, 0.7068], ["Si", 0.4248, 0.7413, 0.7487], ["O", 0.7091, 0.5014, 0.7597], ["Lu", 0.1908, 0.0991, 0.8207], ["O", 0.6016, 0.7109, 0.8929], ["O", 0.6575, 0.8267, 0.6467], ["O", 0.3682, 0.1441, 0.7621], ["O", 0.6221, 0.1786, 0.7802], ["O", 0.8411, 0.1818, 0.644], ["O", 0.8109, 0.6618, 0.6451], ["Si", 0.3444, 0.3298, 0.951], ["O", 0.8326, 0.7731, 0.8572], ["O", 0.5376, 0.3427, 0.8045], ["O", 0.6874, 0.521, 0.8872], ["Lu", 0.4922, 0.7151, 0.8543], ["O", 0.3374, 0.6716, 0.6479], ["O", 0.7717, 0.109, 0.8948], ["O", 0.5123, 0.8938, 0.8884], ["O", 0.1592, 0.3406, 0.6447], ["O", 0.3709, 0.0659, 0.8157], ["Si", 0.291, 0.0577, 0.7311], ["O", 0.0366, 0.0947, 0.7876], ["Lu", 0.6996, 0.0018, 0.7933], ["O", 0.9807, 0.4848, 0.9654], ["O", 0.1983, 0.386, 0.705], ["O", 0.99, 0.1056, 0.7073], ["Si", 0.9473, 0.4873, 0.8493], ["Si", 0.1349, 0.3685, 0.8603], ["Lu", 0.816, 0.409, 0.7911], ["O", 0.5873, 0.5052, 0.7063], ["O", 0.6897, 0.102, 0.6886], ["O", 0.991, 0.6471, 0.8617], ["Si", 0.7408, 0.6883, 0.8874], ["Si", 0.8369, 0.4837, 0.9501], ["O", 0.9985, 0.5178, 0.6439], ["O", 0.4614, 0.9708, 0.9618], ["O", 0.8719, 0.2216, 0.8027], ["O", 0.0071, 0.9887, 0.9631], ["Lu", 0.5647, 0.6674, 0.6837], ["O", 0.2606, 0.7032, 0.7596], ["O", 0.3374, 0.1849, 0.965], ["O", 0.1726, 0.8362, 0.6472], ["O", 0.8556, 0.4393, 0.9175], ["O", 0.5444, 0.1269, 0.8651], ["O", 0.36, 0.3223, 0.9157], ["O", 0.9573, 0.4651, 0.7535], ["O", 0.8563, 0.6414, 0.9622], ["Lu", 0.898, 0.9487, 0.7437], ["O", 0.4501, 0.635, 0.7715], ["O", 0.7512, 0.8283, 0.7067], ["O", 0.2578, 0.8386, 0.9146], ["O", 0.5587, 0.5777, 0.8338], ["Lu", 0.6213, 0.1064, 0.7331], ["O", 0.7787, 0.3902, 0.8412], ["Si", 0.7836, 0.2524, 0.6698], ["Lu", 0.9285, 0.2905, 0.92], ["Lu", 0.3264, 0.9192, 0.8615], ["O", 0.0, 0.0167, 0.6475], ["O", 0.8701, 0.6145, 0.7125], ["Lu", 0.6939, 0.8965, 0.9212], ["O", 0.0921, 0.2483, 0.8335], ["O", 0.8176, 0.1066, 0.7485], ["O", 0.1015, 0.8925, 0.8373], ["O", 0.4821, 0.4758, 0.9639], ["O", 0.66, 0.3197, 0.7132], ["O", 0.9222, 0.355, 0.6904], ["O", 0.6906, 0.317, 0.6496], ["Lu", 0.5085, 0.3164, 0.6769], ["Lu", 0.9771, 0.6748, 0.67], ["O", 0.3878, 0.9908, 0.717], ["Si", 0.3126, 0.8326, 0.9475], ["Si", 0.0274, 0.2361, 0.7989], ["O", 0.3174, 0.6915, 0.962], ["O", 0.1384, 0.3711, 0.7788]]}, "definitions": "The barrier for holes is the channel's valence edge less the insulator's, and that for electrons is the insulator's conduction edge less the channel's. By our own rule, the glass's valence edge passes over one filled level for every 20 anions, which in oxides usually puts it 0.2 to 0.7 eV under the highest, and with nitrogen can put it further. Its conduction edge passes over up to as many empty levels that are spread over fewer than ten atoms.", "run_times": ["r²SCAN and HSE06 on the channel's crystal (8 atoms): 8 s on 16 vCPUs (Intel Xeon).", "melt, quench and vibrations of the glass with PET-MAD, 6 runs (108 atoms): 1,813 to 1,977 s each on 4 vCPUs (AMD EPYC, Intel Xeon).", "r²SCAN relaxation of the glass in the DFT code, 6 runs (108 atoms): 291 to 791 s each on 16 vCPUs (AMD EPYC).", "levels of the glass in the DFT code, once with HSE06 and twice with dielectric-dependent PBE0, 6 runs (108 atoms): 370 to 721 s each on 16 vCPUs (AMD EPYC, Intel Xeon).", "melt and quench of the insulator on the channel with PET-MAD, 10 runs (280 atoms): 692 to 1,632 s each on 16 vCPUs (AMD EPYC, Intel Xeon).", "r²SCAN relaxation of the stack in the DFT code, 10 runs (376 atoms): 277 to 539 s each on 16 vCPUs (AMD EPYC, Intel Xeon)."]}